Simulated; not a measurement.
{"property": "adsorption energy", "adsorbate": "HfCl4", "adsorbate_name": "hafnium tetrachloride", "adsorbate_formula": "Cl4Hf", "surface": "bare tetragonal W₂N(001), of the β-Mo₂N type", "series": ["Adsorption of the compounds MCl4 on bare tetragonal W₂N(001), of the β-Mo₂N type, changing the central atom M", "Adsorption of HfCl4 on the bare (100) faces of cubic nitrides and carbides, changing the compound"], "definition": "The energy of the slab with one adsorbate, less those of the relaxed clean slab and the free adsorbate, so that a negative one means binding. It has no zero-point, thermal or spin–orbit term.", "method": "Plane-wave PAW DFT, with a dipole correction and Gaussian smearing of 0.2 eV, extrapolated to none. r²SCAN+rVV10 relaxed the slabs at a cutoff of 570 eV with a shifted 2×2 mesh, and their energies are single points with a Γ-centred 3×3 mesh. rev-vdW-DF2 and vdW-DF2 each relaxed the lowest structure and its references again, with no search of its own (so a looser form may be lower in it) and with the slab scaled to its own lattice, at 510 eV (570 for vdW-DF2). The free adsorbate is in a box, at Γ with 0.01 eV of smearing. The DFT code's cutoffs are the middle of a smooth edge, and its single points have its search for lower electronic states. The slab's runs have no spin.", "slab": "The slab was cut from the bulk crystal, with 4 atomic layers. The lowest 2 are held at the bulk's places. The best arrangements from annealing with the learned potential PET-MAD-S were at most 0.01 eV lower in DFT. Its cell has 64 W and 32 N, and one adsorbate on one side, which is 0.68 per nm².", "search": "The learned potential PET-MAD with D3 and another learned potential proposed poses from 208 starts and 48 further moves. DFT took a few steps in 6 trials, and went on to relax 2. The search was for the whole molecule, and didn't look for its reactions, whose products may lie much lower. Starts were put in contact, so a barrier may lie between the gas and a structure here.", "known_errors": "Against 5 measured energies of small molecules on RuO₂, IrO₂ and TiN, r²SCAN+rVV10 failed our check. It missed them by 0.47 eV on average (41% of their mean), mostly binding too strongly. The other methods' errors in the energies were 31% in rev-vdW-DF2, 17% in vdW-DF2 and 36% in RPBE. None of those adsorbates had Cl or Hf. Against the RPA on its own structures, on Cu, Ru, Mo and TiN, r²SCAN+rVV10 bound molecules more strongly by 0.42 eV on average (44%, in 38 cases), and atoms and radicals by 0.45 eV (12%, in 17). rev-vdW-DF2 did so by 21% and 13%. In 70 random cases, two searches that were at least as thorough as this one differed by over 0.05 eV in five (by up to 1.2 eV, or about 50%), and in a sixth only one of them found a minimum with the molecule whole. So a lower structure is missed in a few per cent or more. In 25 cases, 1.3 to 2 times the area moved the energy by 0.02 eV on average (1%), and 0.19 at most. On ten metallic faces two more held layers moved CO's and O's energies by 0.06 eV on average (2%), and by 0.13 at most.", "notes": ["This ordered crystal is a model of the cubic phase, whose N atoms are disordered.", "The energies here count from a higher, metastable form."], "adsorption_energy_eV": {"r²SCAN+rVV10": -4.74, "rev-vdW-DF2": -4.14, "vdW-DF2": -2.94}, "agreement": "The 3 functionals agree on the sign. They span 1.80 eV, or 38% of r²SCAN+rVV10's value.", "log10_of_the_desorption_rate_per_s": {"about": "Only an estimate, which takes the binding energy for the barrier. Its prefactor of 1e16 per second is assumed, and could be off by two or three powers of ten. Each 0.1 eV of error in the energy is about another, and r²SCAN+rVV10 mostly binds too strongly, so the true rate is probably higher, and may lie outside the range. A reaction may come first.", "150 °C": {"r²SCAN+rVV10": -40, "range_over_the_functionals": [-40, -19]}, "300 °C": {"r²SCAN+rVV10": -26, "range_over_the_functionals": [-26, -10]}}, "in_r²SCAN+rVV10": {"geometry": {"about": "A bond here is a distance within 0.4 Å of the sum of two covalent radii, or 0.3 Å with H.", "binding": "Its Hf is bonded to 4 W of the surface; 4 of its Cl are each bonded to 1 W of the surface.", "bonds_to_the_surface": {"adsorbate Hf (which had bonds to 4 Cl) to surface W (which had 3 N among its neighbours)": {"ang": [2.89, 2.89], "bond_index_ICOBI": [0.47, 0.47]}, "adsorbate Hf (which had bonds to 4 Cl) to surface W (which had 2 N among its neighbours)": {"ang": [2.99, 2.99], "bond_index_ICOBI": [0.38, 0.38]}, "adsorbate Cl (which had bonds to 1 Hf) to surface W (which had 3 N among its neighbours)": {"ang": [2.52, 2.52], "bond_index_ICOBI": [0.4, 0.4]}, "adsorbate Cl (which had bonds to 1 Hf) to surface W (which had 2 N among its neighbours)": {"ang": [2.52, 2.52], "bond_index_ICOBI": [0.36, 0.36]}}, "height_of_its_lowest_Hf_over_the_outermost_N_and_W_ang": 1.93, "its_most_changed_bonds_free_and_adsorbed_ang": {"Hf–Cl": [[2.3, 2.497], [2.3, 2.497], [2.3, 2.48], [2.3, 2.478]]}, "largest_move_in_the_slab_but_for_H_ang": {"N": 0.14}, "shortest_distance_to_its_periodic_images_ang": 8.64}, "parts_of_the_energy_eV": {"straining_the_slab": 0.5, "straining_the_adsorbate": 2.98, "joining_the_two_in_those_shapes": -8.22}, "rVV10's_term_within_the_whole_eV": -0.85, "bader_charges_e": {"net_on_the_adsorbate's_atoms": -0.79, "at_its_closest_bonds_before_and_after": {"adsorbate Hf (which had bonds to 4 Cl)": [2.39, 1.86], "surface W (which had 3 N among its neighbours)": [1.0, 0.98], "adsorbate Cl (which had bonds to 1 Hf)": [-0.6, -0.67], "surface W (which had 2 N among its neighbours)": [0.65, 0.76]}}, "dipole_of_the_free_adsorbate_debye": 0.01, "work_function_clean_and_covered_eV": [3.88, 3.88], "d_band_centre_of_the_clean_site_from_the_fermi_level_eV": {"W": -0.34}, "vibrations": {"about": "Harmonic and unscaled. The slab is fixed but for atoms bonded to the adsorbate (unless 6.5 or more times as heavy as their partner), so some modes are partly the slab's. The zero-point change is with all of it fixed. The adsorbed list has only modes with over 12% of their kinetic energy on the adsorbate. Modes against the surface are rough, and those under 100 cm⁻¹ aren't listed.", "free_per_cm": [398, 396, 396, 383, 103, 103, 103, 103, 103], "adsorbed_per_cm": [292, 291, 291, 270, 219, 215, 214, 196, 178, 170, 161, 153, 148, 145, 142, 135, 132, 131, 126, 121, 107, 105], "change_of_zero_point_energy_on_adsorption_eV": 0.04}, "structure": {"about": "In Å, from the slab's nearest atom, with z along the outward normal.", "cell_ang": [[12.103, 0.0, 0.0], [0.0, 12.103, 0.0], [0.0, 0.0, 27.0]], "adsorbate": ["Hf -1.48 1.48 2.00", "Cl -3.21 -0.25 2.42", "Cl 0.25 -0.25 2.49", "Cl 0.25 3.21 2.42", "Cl -3.21 3.21 2.49"], "nearest_atoms_of_the_slab": ["W 0.00 0.00 0.00", "W -2.96 2.96 0.00", "W 0.04 3.00 -0.08", "W -3.00 -0.04 -0.08", "N -4.59 1.48 0.11", "N -1.48 -1.64 0.11", "N 1.64 1.48 0.11", "N -1.48 4.60 0.11", "W -1.48 1.48 -1.79", "W -6.10 -0.08 -0.07", "W -3.04 -3.15 -0.07", "W 3.15 3.04 -0.07", "W 0.08 6.10 -0.07", "W -6.04 2.98 -0.18", "W 3.08 -0.02 -0.18", "W -2.98 6.04 -0.18", "W 0.02 -3.08 -0.18"]}}, "as_the_other_functionals_relaxed_it": {"rev-vdW-DF2": {"lattice_longer_by_percent": 0.4, "bond_from_its_Hf_to_W_ang": 2.92}, "vdW-DF2": {"lattice_longer_by_percent": 2.9, "bond_from_its_Hf_to_W_ang": 2.98}}, "orbital_levels_from_the_vacuum_eV": {"about": "An empty level within 1.2 eV of the vacuum is left out.", "r²SCAN+rVV10": {"free_adsorbate": {"highest_filled": -8.66, "lowest_empty": -2.77}}}, "runs_below": "They are those on the slab with its adsorbate, and any that ran out of memory. The references' had like inputs, and are left out with their warnings. The first steps were stopped after six on purpose, which the DFT code can call a failure.", "run_times": ["relaxations with a learned potential, and not DFT (101 atoms): 35 s on one shared H100.", "search for poses with the learned potential PET-MAD-S 1.6.0 and D3 (101 atoms): 1,176 s on 16 vCPUs (AMD EPYC).", "r²SCAN+rVV10 first steps from several poses in the DFT code, 2 runs (101 atoms): 499 to 1,196 s each on 8 vCPUs (AMD EPYC).", "r²SCAN+rVV10 relaxation (101 atoms): 505 s on 8 vCPUs (AMD EPYC).", "r²SCAN+rVV10 forces at displaced structures, for vibrations, in the DFT code (101 atoms): 8,819 s on 8 vCPUs (AMD EPYC).", "r²SCAN+rVV10 single point (101 atoms): 924 s on 16 vCPUs (AMD EPYC).", "rev-vdW-DF2 relaxation (101 atoms): 363 s on 8 vCPUs (AMD EPYC).", "rev-vdW-DF2 single point (101 atoms): 103 s on 16 vCPUs (Intel Xeon).", "vdW-DF2 relaxation (101 atoms): 578 s on 8 vCPUs (AMD EPYC).", "vdW-DF2 single point (101 atoms): 141 s on 16 vCPUs (AMD EPYC)."]}